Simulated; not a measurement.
{"series": "Exchange of hydroxide, oxide or water for C₂H₂O₄, to give Mo(VI) with 2 × oxalate, at a net charge of q", "what_changes": "the net charge q, by protons", "about": "These values are gathered from the members' own records, and the series may have further members that aren't given here. A pair of members is compared in the methods that have both. The methods disagree on it if two put it in opposite orders, each by more than any stated margin, and it's otherwise too close to tell if one is within that margin. Signs are counted likewise. A percentage is null where the mean size is within the margin. Agreement between methods doesn't show that they're right.", "quantities": [{"quantity": "log₁₀ K of exchange, with 12 outer waters", "methods_and_checks": ["Single points in def2-TZVPD and SMD water, with any CCSD(T) in a local approximation (DLPNO) and near its basis limit, on B3LYP-D4's structures and vibrations of the lowest forms that a learned potential proposed, at 25 °C. Any CCSD(T) has ωB97M-V's outer waters. All methods share their arrangements, which scatter by about 6 kJ/mol a solute, so small differences between members may be chance. We found too few measured constants of this sort to check it. As a rough guide, this is the check of our binding constants. Against 553 binding constants that were measured, or follow from measured constants, ωB97M-V's values with 12 outer waters were 2.5 powers of ten off on average (50% of their mean size), with a mean error of +1.8.", {"for": ["q = 0", "q = −1"], "about": "The local approximation can err more for a metal's oxo ions than for other species. On seven such reactions it was within 0.04 eV of canonical CCSD(T) for four, and off by 1.0, 2.2 and 2.3 powers of ten for the rest, the last being for HMnO₄'s pKa with no outer waters, which it puts at −2.0 against the canonical −4.3 (about 50% off)."}], "members": [{"member": "q = 0", "note": "[MoO₂(C₂O₄)(H₂O)₂] + C₂H₂O₄ ⇌ [MoO₂(C₂HO₄)₂(H₂O)] + H₂O.", "ωB97M-V": -3.7, "PBE0-D3(BJ)": -5.1, "r²SCAN-D4": -5.0, "CCSD(T)": -3.9}, {"member": "q = −1", "note": "[MoO₂(C₂O₄)(OH)(H₂O)]⁻ + C₂H₂O₄ ⇌ [MoO₂(C₂H₂O₄)(C₂O₄)(OH)]⁻ + H₂O.", "ωB97M-V": -1.7, "PBE0-D3(BJ)": -1.7, "r²SCAN-D4": -3.2, "CCSD(T)": -1.1}, {"member": "q = −2", "note": "[MoO₃(C₂O₄)(H₂O)]²⁻ + C₂H₂O₄ ⇌ [MoO₂(C₂O₄)₂]²⁻ + 2 H₂O.", "ωB97M-V": 3.7, "PBE0-D3(BJ)": 2.7, "r²SCAN-D4": 0.6}], "agreement": {"margin": 0.5, "all methods": {"on_each_member's_sign": {"agree": 3, "disagree": 0}, "on_each_pair's_order": {"agree": 3, "disagree": 0}}, "PBE0-D3(BJ) against ωB97M-V": {"on_each_member's_sign": {"agree": 3, "disagree": 0}, "on_each_pair's_order": {"agree": 3, "disagree": 0}, "mean_difference": -0.8, "mean_absolute_difference_as_percent_of_the_mean_size": 26.4, "mean_absolute_difference_in_changes_between_members_as_percent_of_their_mean_size": 18.9}, "r²SCAN-D4 against ωB97M-V": {"on_each_member's_sign": {"agree": 3, "disagree": 0}, "on_each_pair's_order": {"agree": 3, "disagree": 0}, "mean_difference": -1.97, "mean_absolute_difference_as_percent_of_the_mean_size": 64.8, "mean_absolute_difference_in_changes_between_members_as_percent_of_their_mean_size": 24.3}, "CCSD(T) against ωB97M-V": {"on_each_member's_sign": {"agree": 2, "disagree": 0}, "on_each_pair's_order": {"agree": 1, "disagree": 0}, "mean_difference": 0.2, "mean_absolute_difference_as_percent_of_the_mean_size": 14.8, "mean_absolute_difference_in_changes_between_members_as_percent_of_their_mean_size": 40.0}}}, {"quantity": "log₁₀ K of exchange, with no outer waters", "methods_and_checks": ["Single points in def2-TZVPD and SMD water, with any CCSD(T) in a local approximation (DLPNO) and near its basis limit, on B3LYP-D4's structures and vibrations of the lowest forms that a learned potential proposed, at 25 °C. Each species' form was chosen by ωB97M-V, allowing for outer waters, and so needn't be its lowest without them, or in another method. We found too few measured constants of this sort to check it. As a rough guide, this is the check of our binding constants. Against 553 binding constants that were measured, or follow from measured constants, ωB97M-V's values with no outer waters were 9.3 powers of ten off on average (185% of their mean size), with a mean error of +9.3.", "The local approximation can err more for a metal's oxo ions than for other species. On seven such reactions it was within 0.04 eV of canonical CCSD(T) for four, and off by 1.0, 2.2 and 2.3 powers of ten for the rest, the last being for HMnO₄'s pKa with no outer waters, which it puts at −2.0 against the canonical −4.3 (about 50% off)."], "members": [{"member": "q = 0", "note": "[MoO₂(C₂O₄)(H₂O)₂] + C₂H₂O₄ ⇌ [MoO₂(C₂HO₄)₂(H₂O)] + H₂O.", "ωB97M-V": -1.7, "PBE0-D3(BJ)": -1.4, "r²SCAN-D4": -1.5, "LC-ωPBE-D3(BJ)": -1.6, "CCSD(T)": -1.9}, {"member": "q = −1", "note": "[MoO₂(C₂O₄)(OH)(H₂O)]⁻ + C₂H₂O₄ ⇌ [MoO₂(C₂H₂O₄)(C₂O₄)(OH)]⁻ + H₂O.", "ωB97M-V": -2.0, "PBE0-D3(BJ)": -1.6, "r²SCAN-D4": -1.8, "LC-ωPBE-D3(BJ)": -1.8, "CCSD(T)": -1.4}, {"member": "q = −2", "note": "[MoO₃(C₂O₄)]²⁻ + C₂H₂O₄ ⇌ [MoO₂(C₂O₄)₂]²⁻ + H₂O.", "ωB97M-V": 9.6, "PBE0-D3(BJ)": 8.5, "r²SCAN-D4": 9.3, "LC-ωPBE-D3(BJ)": 9.9, "CCSD(T)": 9.7}], "agreement": {"margin": 0.5, "all methods": {"on_each_member's_sign": {"agree": 3, "disagree": 0}, "on_each_pair's_order": {"agree": 2, "disagree": 0, "too_close_to_tell": 1}}, "PBE0-D3(BJ) against ωB97M-V": {"on_each_member's_sign": {"agree": 3, "disagree": 0}, "on_each_pair's_order": {"agree": 2, "disagree": 0, "too_close_to_tell": 1}, "mean_difference": -0.133, "mean_absolute_difference_as_percent_of_the_mean_size": 13.5, "mean_absolute_difference_in_changes_between_members_as_percent_of_their_mean_size": 12.9}, "r²SCAN-D4 against ωB97M-V": {"on_each_member's_sign": {"agree": 3, "disagree": 0}, "on_each_pair's_order": {"agree": 2, "disagree": 0, "too_close_to_tell": 1}, "mean_difference": 0.0333, "mean_absolute_difference_as_percent_of_the_mean_size": 5.3, "mean_absolute_difference_in_changes_between_members_as_percent_of_their_mean_size": 4.3}, "LC-ωPBE-D3(BJ) against ωB97M-V": {"on_each_member's_sign": {"agree": 3, "disagree": 0}, "on_each_pair's_order": {"agree": 2, "disagree": 0, "too_close_to_tell": 1}, "mean_difference": 0.2, "mean_absolute_difference_as_percent_of_the_mean_size": 4.5, "mean_absolute_difference_in_changes_between_members_as_percent_of_their_mean_size": 1.7}, "CCSD(T) against ωB97M-V": {"on_each_member's_sign": {"agree": 3, "disagree": 0}, "on_each_pair's_order": {"agree": 2, "disagree": 0, "too_close_to_tell": 1}, "mean_difference": 0.167, "mean_absolute_difference_as_percent_of_the_mean_size": 6.8, "mean_absolute_difference_in_changes_between_members_as_percent_of_their_mean_size": 6.9}}}, {"quantity": "the product's shortest bond from the centre to that ligand, in Å", "methods_and_checks": ["B3LYP-D4 in C-PCM water, with no outer waters. Each species' form was chosen by ωB97M-V, allowing for outer waters, and so needn't be its lowest without them, or in another method."], "members": [{"member": "q = 0", "note": "In [MoO₂(C₂HO₄)₂(H₂O)].", "B3LYP-D4": 1.994}, {"member": "q = −1", "note": "In [MoO₂(C₂H₂O₄)(C₂O₄)(OH)]⁻.", "B3LYP-D4": 2.044}, {"member": "q = −2", "note": "In [MoO₂(C₂O₄)₂]²⁻.", "B3LYP-D4": 2.024}]}]}